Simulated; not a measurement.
{"formula": "Y2Pd5Ag", "space_group": "Pbam", "property": "electric field gradients and quadrupole couplings", "method": {"name": "r²SCAN", "program": "our DFT code", "known_error": "In our tests on 74 crystals, 83 quadrupole couplings of various elements lay typically 10% from the measured ones, and within 25% four times in five, though small ones can be far off."}, "notes": ["The gradients are for atoms at rest. Vzz is the tensor's principal value of largest size. A coupling is the size of eQVzz/h, for the isotope's tabulated quadrupole moment Q (Stone, IAEA, INDC(NDS)-0833, 2021). A site's number counts its element's sites in the structure's order."], "caution": "Some of these results are doubtful; see the notes after them.", "values": {"sites": {"Y": {"Vzz_1e21_V_per_m2": -0.39, "asymmetry": 0.01}, "Pd1": {"Vzz_1e21_V_per_m2": -10.3, "asymmetry": 0.09, "Vzz_axis": "at 41° to its shortest bond (to Pd)", "isotope": "105Pd", "quadrupole_coupling_size_MHz": 164, "highest_NQR_line_MHz": 49.1}, "Pd2": {"Vzz_1e21_V_per_m2": -10.3, "asymmetry": 0.02, "Vzz_axis": "along c", "isotope": "105Pd", "quadrupole_coupling_size_MHz": 164, "highest_NQR_line_MHz": 49.1}, "Pd3": {"Vzz_1e21_V_per_m2": -10.4, "asymmetry": 0.11, "Vzz_axis": "at 88° to its shortest bond (to Y)", "isotope": "105Pd", "quadrupole_coupling_size_MHz": 165, "highest_NQR_line_MHz": 49.5}, "Ag": {"Vzz_1e21_V_per_m2": -7.92, "asymmetry": 0.26}}}, "structure": {"cell": {"a": 5.787, "b": 11.563, "c": 4.174}, "sites": [["Y", "4g", 0.2268, 0.1314, 0], ["Pd", "2b", 0, 0, 0.5], ["Pd", "4g", 0.2335, 0.3786, 0], ["Pd", "4h", 0.0213, 0.7504, 0.5], ["Ag", "2d", 0, 0.5, 0.5]], "relaxed_in": "r²SCAN", "starting_structure": "a guess, made by putting other elements into another crystal's structure, and relaxing or resizing it with learned potentials"}, "ground_state": {"method": "r²SCAN", "program": "our DFT code", "energy_above_hull_meV_per_atom": 0, "magnetic_order": "none"}, "notes_on_the_results": {"notes": ["By Löwdin's projections, Pd1's d orbitals hold 9.39 electrons, and dxy + dx²−y² − (dxz + dyz)/2 − dz² is −0.02, with z along the axis of Vzz; Pd2's d orbitals hold 9.39 electrons, and dxy + dx²−y² − (dxz + dyz)/2 − dz² is −0.03, with z along the axis of Vzz; Pd3's d orbitals hold 9.38 electrons, and dxy + dx²−y² − (dxz + dyz)/2 − dz² is −0.03, with z along the axis of Vzz. These counts move charge from anions to cations, so they compare only between sites with like neighbours, and to about 0.03 electron. A positive imbalance makes Vzz more positive, but uneven p orbitals, which aren't counted, often outweigh it.", "The gradient at Pd1, Pd2 and Pd3 is what is left of large parts that cancel. In our repeats of gradients over 0.3 × 10²¹ V/m² that passed our other checks, our DFT code's and VASP's sizes differed by over a quarter at 3 of 36 sites of Pd and 12 of 55 of Pt.", "At Y and Ag, a coarser mesh of k-points may change the gradient by up to a quarter, or by 0.04 × 10²¹ V/m² where it is small.", "The remaining notes are on the crystal's structure and ground state.", "Learned potentials relaxed some other structures of this formula and put them higher, and DFT didn't calculate them, so one may still be lower."]}, "run_times": {"this_property": ["Our DFT code, r²SCAN single point with electric field gradients, 2 runs (16 atoms): 15 s (288 k-points) and 28 s (640 k-points) on 16 vCPUs (AMD EPYC).", "Our DFT code, r²SCAN single point (16 atoms, 288 k-points): 35 s on 16 vCPUs (Intel Xeon).", "Together these used 21 vCPU-minutes."]}}